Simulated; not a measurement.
{"formula": "Zr3Fe2Ge4", "space_group": "C2/m", "property": "orbital make-up of the electronic states", "method": {"name": "r²SCAN, with Löwdin's projections of the states", "program": "our DFT code", "known_error": "In our tests on 61 crystals, our DFT code and VASP agreed within 0.05 eV on a centre and 1 point on a share nine times in ten, but another choice of orbitals often changes a share by 10 to 60% of itself, and typically moves a centre by 0.1 eV, or by 0.3 for an early metal's d and 0.7 for a metal's p."}, "notes": ["Our DFT code projects the states on free atoms' orbitals, made orthogonal by Löwdin's method, and our own script averages over energy, so counts and shares are approximate.", "A shell's centre is the mean energy of the middle 80% of its filled states, over all its element's atoms, and its marks are the means around their 10% and 90% points. Its count includes its share of the bonds, so a formally empty shell has one too.", "Energies are from the Fermi level, and states are counted down to −12 eV, or −17 for Zr 4d, Ge 4s and Ge 4p. A shell may have gaps between its marks, so its centre is a mean and needn't be a level. Weight in a distant band can pull a mark far out, and the centre too.", "Densities of states are of both spins, and are converged to about 5%, except beside narrow peaks and in dips. Those at the Fermi level are averaged over about 0.1 eV, so beside a steep edge they take in its tail.", "The rest of the states lies in shells that aren't named, such as most elements' outer s, or in no orbital, as between the atoms. Most metals' empty p shells aren't projected on, so their neighbours' counts and shares take in part of that weight.", "The remaining notes are on the crystal's structure and ground state.", "r²SCAN puts the magnetic metals Cr, Fe and Co too low in energy beside many of their compounds, so one that has been made can seem unstable, most of all where that element is among its competing phases.", "A non-collinear magnetic order, of which none was calculated, may be lower.", "r²SCAN can give a metal moments that are too large, or that the real one lacks, and can choose the wrong order."], "caution": "The crystal's structure or ground state is in some doubt; see the notes after the results.", "values": {"filled_shells": {"Zr 4d": {"electrons_per_atom": 3.2, "centre_eV": -2.53, "lower_mark_eV": -7.0, "upper_mark_eV": -0.6}, "Fe 3d": {"electrons_per_atom": 6.9, "centre_eV": -2.42, "lower_mark_eV": -4.3, "upper_mark_eV": -0.7}, "Ge 4s": {"electrons_per_atom": 1.3, "centre_eV": -9.59, "lower_mark_eV": -11.4, "upper_mark_eV": -5.5}, "Ge 4p": {"electrons_per_atom": 3.0, "centre_eV": -3.76, "lower_mark_eV": -6.8, "upper_mark_eV": -1.6}}, "states_at_the_fermi_level_per_eV_per_atom": 0.37, "mean_states_per_eV_per_atom_in_ranges_from_the_fermi_level": {"−1.5 to 0 eV": 0.61, "−0.3 to 0 eV": 0.39, "0 to 0.3 eV": 0.41, "0 to 1.5 eV": 0.58}, "shares_at_the_fermi_level_percent": {"Zr 4d": 41, "Fe 3d": 41, "Ge 4p": 11, "Ge 4s": 2, "the rest": 5}, "states_at_the_fermi_level_per_eV_per_atom_of_its_element": {"Zr 4d": 0.46, "Fe 3d": 0.68, "Ge 4s": 0.014, "Ge 4p": 0.093}}, "structure": {"cell": {"a": 10.107, "b": 4.075, "c": 7.798, "beta": 109.61}, "sites": [["Zr", "2a", 0, 0, 0], ["Zr", "4i", 0.3661, 0, 0.3084], ["Fe", "4i", 0.3148, 0, 0.6393], ["Ge", "4i", 0.0841, 0, 0.3964], ["Ge", "4i", 0.2938, 0, 0.9277]], "relaxed_in": "r²SCAN", "starting_structure": "a calculated one from the Alexandria database"}, "ground_state": {"method": "r²SCAN", "program": "our DFT code", "energy_above_hull_meV_per_atom": 70, "magnetic_order": "antiferromagnetic"}, "notes_on_the_results": {"notes": ["Within 1.5 eV of the Fermi level the density of states, per eV and atom and averaged over about 0.1 eV, is highest (0.80) at +1.45 eV. Within 1.5 eV of the Fermi level it is lowest (0.35) at −0.05 eV.", "The remaining notes are on the crystal's structure and ground state.", "In its magnetic order, a distortion shifts atoms by up to 0.03 Å, which is averaged out in the structure that is given."]}, "run_times": {"this_property": ["Our DFT code, r²SCAN single point with density of states (36 atoms, 100 k-points, 567-point k-mesh for the density of states, spin-polarised): 9.1 min on 16 vCPUs (AMD EPYC)."]}}